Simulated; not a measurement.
{"subject": "a clean grain boundary", "material": "W (bcc)", "boundary": "Σ3 (441)/(225)[1-10] asymmetric tilt boundary", "method": "Plane-wave PAW DFT in our DFT code, at 0 K, without vibrations or spin–orbit coupling. The cell is a periodic bicrystal of 94 atoms, with two equivalent boundaries about 13 Å apart. r²SCAN relaxed its atoms (to 0.01 eV/Å, from a shaken start in place of the program's test for saddles) and its third vector, with the other two held at r²SCAN's bulk lattice. The boundary's energy is the bicrystal's excess over the perfect crystal, on the same k-points in the plane. The work of separation is the energy to part one boundary into two faces in the same repeat, so it has no plastic work and no larger reconstruction. The faces are as the cut leaves them, and may keep part of the boundary. r²SCAN relaxed the faces on a coarser mesh, and their energy is on the bicrystal's. The values in PBEsol and RPBE are single points on r²SCAN's structures, scaled evenly to each method's own bulk volume. The bicrystal's mesh has 64 k-points, a Gaussian smearing of 0.15 eV is extrapolated to none, and the smooth cutoff's middle is 450 eV in r²SCAN, 450 eV in PBEsol and 450 eV in RPBE. The search for lower electronic states was on for these energies.", "search": "Potentials only proposed the structures. 1,724 trials, many with annealing, varied the grains' slide and the boundary's number of atoms, in repeats of up to 2 coincidence cells. Most ran on the learned potential NEP89, and the learned potential PET-MAD ranked the best. The first two searches, which were independent, ended on the same energy. r²SCAN relaxed 4 candidates, and this is the lowest that ended soundly, or the simplest within 0.003 J/m² plus 0.7% of it. The cut is the weakest that the potential found among 74 flat and wavy ones, with the two weakest compared in r²SCAN.", "lab_check": "This sort missed its lab check, of clean boundaries in metals. The median of three of our higher-energy boundaries stood for a polycrystal. The energies were measured hot, and ours are at 0 K. Works of separation are unchecked.", "our_tests": "These are of samples from all our crystals. Of 62 boundaries searched again, about three times as long and from other seeds, 4 fell by 3 to 5% in energy and no other by over 1%. In 30, grains 1.7 times as thick changed the energy by 1.3% on average (at most 6.5%), and the excess volume by 0.03 Å (10% of its mean). Relaxing 13 again, with no symmetry and the program's own tolerances and test for saddles, left 12 within 0.5%, while one grain of the other transformed. On six, VASP's r²SCAN was within 3% of our DFT code's in the work of separation, and in the energy within 4%, or 0.003 J/m² for a twin of 0.02.", "geometry": {"disorientation_deg": 60.0, "lower_grain's_directions": {"x": "[1-10]", "y": "[11-8]"}, "r²SCAN_lattice_constants_A": [3.169, 3.169, 3.169], "in_series": ["the misorientation of the (111) twin, on other planes through [1-10], at 25.2° (the plane's inclination to (111))"]}, "boundary_energy_J_m2": {"r²SCAN": 2.372, "PBEsol": 2.247, "RPBE": 2.087}, "work_of_separation_J_m2": {"r²SCAN": 5.33, "PBEsol": 5.54, "RPBE": 4.66}, "agreement": "The methods agree on the sign of the boundary's energy, and span 12% of r²SCAN's value. The methods agree on the sign of the work of separation, and span 17% of r²SCAN's value.", "r²SCAN_plain_faces": {"about": "r²SCAN relaxed the perfect crystal's slab, 14 Å thick or more and in its smallest repeat, at the flat cut on this plane that the potential found weakest. Where the grains' planes differ, it's the mean of their two slabs. The work to those faces is the work of that cleaving less the boundary's energy.", "work_of_cleaving_the_perfect_crystal_J_m2": 7.69, "work_of_separation_to_those_faces_J_m2": 5.31}, "r²SCAN_form": {"about": "A bond joins atoms within 3.83 Å. An atom is disturbed if its nearest shells, of twelve or more atoms, lie, as a root mean square, over a tenth of the shortest bond from their places in either grain. A hole's radius is the distance from its middle to the nearest nucleus. Counts are for one boundary.", "excess_volume_A3_per_A2": 0.29, "repeat_in_coincidence_cells": 1, "repeat's_area_A2": 57.7, "the_boundary's_plane_is": "no mirror or glide plane", "disturbed_atoms_per_nm2": 32.9, "net_bonds_missing_per_nm2": 20.8, "bonds_cut_in_separation_per_nm2": 50.3, "shortest_distances_A": {"bicrystal": {"W–W": 2.49}, "bulk": {"W–W": 2.74}}, "roomiest_hole's_radius_A": {"bicrystal": 2.17, "bulk": 1.77}}, "r²SCAN_sites": {"about": "The 12 most disturbed of the boundary's unlike sites, and then the bulk's.", "columns": ["element", "height_over_the_boundary_A", "in_each_repeat", "bonds", "shortest_bond_A", "mean_bond_A", "voronoi_volume_A3", "bader_charge_e"], "rows": [["W", 0.04, 1, 11, 2.5, 2.8, 15.8, -0.21], ["W", 0.86, 1, 11, 2.51, 2.8, 15.7, -0.22], ["W", -0.63, 1, 11, 2.49, 2.82, 16.0, -0.21], ["W", 1.62, 1, 11, 2.49, 2.81, 15.9, -0.21], ["W", -0.05, 1, 14, 2.83, 3.04, 19.0, 0.2], ["W", -1.42, 1, 12, 2.51, 2.85, 15.8, -0.15], ["W", -2.22, 1, 12, 2.5, 2.86, 15.9, -0.14], ["W", 0.83, 1, 14, 2.73, 3.0, 18.0, 0.15], ["W", 1.64, 1, 14, 2.75, 3.01, 18.1, 0.15], ["W", -0.94, 1, 14, 2.74, 2.96, 17.1, 0.12], ["W", -1.76, 1, 14, 2.74, 2.97, 17.2, 0.12], ["W", -0.75, 1, 13, 2.68, 2.96, 17.4, 0.02], ["W", "bulk", null, 14, 2.74, 2.93, 15.9, 0.0]]}, "r²SCAN_other_forms": [{"repeat_in_coincidence_cells": 1, "boundary_energy_J_m2": 2.501, "excess_volume_A3_per_A2": 0.29}, {"repeat_in_coincidence_cells": 1, "boundary_energy_J_m2": 2.545, "excess_volume_A3_per_A2": 0.29}], "r²SCAN_structure": {"about": "The relaxed bicrystal, in Cartesian Å. One boundary lies at z = 13.26, and the other at about 1.", "cell": [[4.482, 0.0, 0.0], [2.241, 12.872, 0.0], [-2.241, -5.547, 26.511]], "atoms": ["W 1.12 2.58 0.13", "W 3.36 12.67 0.16", "W 5.60 10.77 0.95", "W 5.60 7.90 1.04", "W 3.36 6.22 1.62", "W 1.12 4.72 1.75", "W 3.36 3.15 1.93", "W 1.12 1.54 2.42", "W 3.36 0.03 2.57", "W 3.36 11.33 2.75", "W 5.60 9.71 3.22", "W 3.36 8.20 3.41", "W 1.12 6.65 3.67", "W 3.36 5.07 3.98", "W 1.12 3.53 4.23", "W 3.36 1.96 4.50", "W 1.12 0.39 4.80", "W 5.60 11.72 5.05", "W 3.36 10.15 5.33", "W 5.60 8.58 5.63", "W 3.36 7.03 5.88", "W 1.12 5.47 6.15", "W 3.36 3.90 6.44", "W 1.12 2.34 6.71", "W 3.36 0.78 6.99", "W 1.12 -0.78 7.26", "W 5.60 10.53 7.54", "W 3.36 8.98 7.81", "W 1.12 7.40 8.10", "W 3.36 5.85 8.37", "W 1.12 4.29 8.62", "W 3.36 2.72 8.92", "W 1.12 1.16 9.20", "W 3.36 -0.39 9.45", "W 1.12 -1.96 9.75", "W 5.60 9.34 10.02", "W 3.36 7.80 10.27", "W 1.12 6.22 10.58", "W 3.36 4.67 10.84", "W 1.12 3.16 11.03", "W 3.36 1.54 11.50", "W 1.12 -0.03 11.68", "W 3.36 -1.54 11.83", "W 3.36 9.72 12.32", "W 1.12 8.15 12.50", "W 3.36 6.65 12.63", "W 1.12 4.97 13.21", "W 1.12 2.10 13.30", "W 3.36 0.21 14.09", "W -1.12 -2.58 14.12", "W 3.36 2.91 14.47", "W 3.36 5.57 14.87", "W 3.36 8.37 14.89", "W 1.12 -1.77 15.30", "W 1.12 0.90 15.57", "W 1.12 3.69 15.83", "W 1.12 6.41 16.12", "W 1.12 9.09 16.39", "W 3.36 -1.00 16.66", "W 3.36 1.72 16.93", "W 3.36 4.44 17.24", "W 3.36 7.19 17.47", "W 1.12 -2.96 17.75", "W 1.12 -0.23 18.05", "W 1.12 2.49 18.30", "W 1.12 5.23 18.58", "W 1.12 7.96 18.87", "W -1.12 -2.19 19.13", "W 3.36 0.55 19.42", "W 3.36 3.27 19.70", "W 3.36 6.01 19.96", "W 1.12 -4.13 20.25", "W 1.12 -1.41 20.51", "W 1.12 1.32 20.80", "W 1.12 4.05 21.06", "W 1.12 6.78 21.34", "W -1.12 -3.36 21.63", "W -1.12 -0.63 21.89", "W 3.36 2.09 22.18", "W 3.36 4.83 22.46", "W 3.36 7.56 22.71", "W 1.12 -2.59 23.01", "W 1.12 0.14 23.29", "W 1.12 2.89 23.52", "W 1.12 5.60 23.83", "W -1.12 -4.55 24.10", "W -1.12 -1.76 24.37", "W 3.36 0.92 24.64", "W 3.36 3.64 24.93", "W 3.36 6.42 25.19", "W 1.12 -3.77 25.46", "W 1.12 -1.05 25.87", "W 1.12 1.76 25.89", "W 1.12 4.42 26.29"]}, "notes_on_the_results": {"doubts": ["In r²SCAN the cleaved cell is spin-polarised."]}, "run_times": ["search for the boundary's low forms, on the learned potential NEP89 (in LAMMPS) and the learned potential PET-MAD, 2 runs: 426 to 643 s each on 16 vCPUs (AMD EPYC).", "r²SCAN relaxation of the bulk, in our DFT code (1 atoms): 18 s on 16 vCPUs (AMD EPYC).", "r²SCAN relaxation of one form of the boundary, with single points of it and of the perfect crystal, in our DFT code, 3 runs (93 to 95 atoms): 317 to 969 s each on 16 vCPUs (AMD EPYC, AMD EPYC 9755, Intel Xeon).", "r²SCAN relaxation of one form of the boundary, with single points of it and of the perfect crystal, in our DFT code (186 atoms): 1,033 s on 32 vCPUs (AMD EPYC 9755).", "r²SCAN single points of the bicrystal and the perfect crystal, in our DFT code, 3 runs (93 to 95 atoms): 2,475 to 5,736 s each on 16 vCPUs (AMD EPYC, Intel Xeon).", "search for the weakest cut, on the learned potential PET-MAD (94 atoms): 110 s on 16 vCPUs (AMD EPYC).", "r²SCAN relaxation and single point of the cleaved cell, in our DFT code, 2 runs (94 atoms): 1,916 to 2,991 s each on 32 vCPUs (AMD EPYC 9755).", "PBEsol relaxation of the bulk, in our DFT code (1 atoms): 13 s on 16 vCPUs (AMD EPYC).", "PBEsol single points of the bicrystal and the perfect crystal, in our DFT code (94 atoms): 2,851 s on 16 vCPUs (Intel Xeon).", "PBEsol single point of the cleaved cell, in our DFT code (94 atoms): 1,225 s on 32 vCPUs (Intel Xeon).", "RPBE relaxation of the bulk, in our DFT code (1 atoms): 14 s on 16 vCPUs (AMD EPYC).", "RPBE single points of the bicrystal and the perfect crystal, in our DFT code (94 atoms): 1,418 s on 16 vCPUs (AMD EPYC).", "RPBE single point of the cleaved cell, in our DFT code (94 atoms): 415 s on 32 vCPUs (Intel Xeon).", "search for the perfect crystal's weakest flat cut, on the learned potential PET-MAD (51 atoms): 39 s on 8 vCPUs (AMD EPYC).", "r²SCAN relaxation and single point of the cleaved cell, in our DFT code, 2 runs (51 atoms): 646 to 949 s each on 16 vCPUs (AMD EPYC, Intel Xeon 6975P-C)."]}